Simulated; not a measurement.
{"formula": "Pd2Al", "space_group": "Pnma", "property": "vacancy", "of": {"defect": "Al vacancy", "charge": 0}, "method": {"name": "r²SCAN supercell, relaxed in a fixed cell", "program": "dft", "known_error": "In 25 pure metals the vacancy's energy was 0.3 eV from the measured one on average and up to 1.1 eV off; no alloy or metallic compound was checked, and of magnetic compounds only two oxides, whose O vacancies were 0.3 and 0.9 eV too high."}, "notes": ["It is in a supercell of 48 atoms that repeats every 9.5 Å.", "In the compound the chemical potential of Al is at most its element's, and wherever it is lower, the vacancy costs less by as much."], "caution": "The crystal's structure or ground state is in some doubt; see the notes after the results.", "values": {"formation_energy_with_its_atom_put_in_its_element_eV": 2.97, "the_same_with_no_atom_moved_eV": 3.06, "element_as": "fcc Al (space group Fm-3m)", "change_of_net_moment_muB": 0.0}, "structure": {"cell": {"a": 5.422, "b": 4.067, "c": 7.801}, "sites": [["Pd", "4c", 0.0425, 0.25, 0.2114], ["Pd", "4c", 0.1647, 0.25, 0.5667], ["Al", "4c", 0.1949, 0.25, 0.895]], "relaxed_in": "r²SCAN", "starting_structure": "a calculated one from the Materials Project"}, "ground_state": {"method": "r²SCAN", "program": "dft", "energy_above_hull_meV_per_atom": 0, "magnetic_order": "none"}, "notes_on_the_results": {"notes": ["Relaxing moves the nearest atoms: 10 Pd by 0.02 Å inwards on average.", "A learned potential (PET-OMat) gave DFT its first guess, and found no other low minimum by pushing the atoms around this vacancy.", "The remaining notes are on the crystal's structure and ground state.", "Learned potentials relaxed some other structures of this formula and put them higher, and DFT didn't calculate them, so one may still be lower."]}, "run_times": {"this_property": ["The learned potential PET-OMat, relaxations of a supercell with a vacancy (47 atoms, 1 defect position): 19 s on 16 vCPUs (Intel Xeon).", "r²SCAN relaxation in a fixed cell, 2 runs (3×3×3 k-mesh, 4 steps): 2.3 min (47 atoms) and 3.7 min (48 atoms) on 16 vCPUs (AMD EPYC).", "r²SCAN single point, 5 runs: from 11 s (12 atoms, 864 k-points) to 3.9 min (47 atoms, 6×6×6 k-mesh) on 16 vCPUs (AMD EPYC), summing to 9.7 min.", "r²SCAN single point (12 atoms, 108 k-points): 8 s on 4 vCPUs (AMD EPYC).", "Together these used 4.3 vCPU-hours.", "Its runs, timed or not, include those on the perfect crystal, but not any shared ones behind its element's energy."]}}